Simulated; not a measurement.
{"formula": "Sr3MgGa3", "space_group": "Cmcm", "property": "magnetic ground state among collinear orders", "method": {"name": "r²SCAN", "program": "dft", "known_error": "On metals with no moment on V to Ni or in an f shell in our tests, it told rightly whether a magnet has a net moment or is an antiferromagnet in 4 of 7, gave moments to 7 of 18 that have no magnetic order, and made weak magnets' moments several times too large. Its competing phases and elements may have used any of our builds. Put on one zero, their energies agreed within 0.13 meV per atom in nine of ten, but about one magnetic run in fifty ended in another state."}, "notes": ["The moments are spins alone, and a site's is that within a sphere whose radius is about 0.4 of its atom's shortest bond.", "A label such as Ga1 counts that element's sites, in the structure's order."], "caution": "Some of these results are doubtful; see the notes after them.", "values": {"magnetic_order": "ferrimagnetic", "kind_of_order_is_decided_in_this_method": false, "net_moment_μB_per_formula_unit": 0.07, "magnetisation_T": 0.004, "site_moments_μB": {"Mg": -0.04, "Ga1": -0.03, "Ga2": 0.06}, "spin_polarisation_at_fermi_level_percent": -25, "list_of_orders": [{"order": "weak moments", "energy_meV_per_magnetic_atom": 0}, {"order": "no moments", "energy_meV_per_magnetic_atom": 3.6}]}, "structure": {"cell": {"a": 4.72, "b": 11.716, "c": 14.991}, "sites": [["Sr", "4c", 0, 0.0038, 0.25], ["Sr", "8f", 0, 0.2816, 0.6057], ["Mg", "4a", 0, 0, 0], ["Ga", "4c", 0, 0.3048, 0.25], ["Ga", "8f", 0, 0.4235, 0.0954]], "relaxed_in": "r²SCAN", "starting_structure": "a calculated one from the Alexandria database"}, "ground_state": {"method": "r²SCAN", "program": "dft", "energy_above_hull_meV_per_atom": 73}, "notes_on_the_results": {"notes": ["Another order lies about as low in the rougher runs, and the net moment is small, so the kind of order isn't decided.", "By their coarse meshes of k-points, the list's energies can be several meV off.", "The polarisation is averaged over about 0.1 eV, and is negative since it favours the minority spin.", "Spins are opposed in all of the Ga1–Ga2 pairs at 2.70 Å and in all of the Ga2–Mg pairs at 2.90 Å. DFT often gives a metal weak moments that the real one lacks, so this one's may not be real.", "This is the lowest state found from seven collinear starts. The list's distances and energies, per Mg or Ga atom, are from rougher runs with fewer k-points, on the structure relaxed from parallel spins. With the full k-points, and relaxed only where that promised a gain, the best other state whose large spins aren't parallel, which has no moments, lies 4.2 meV per Mg or Ga atom higher."]}}